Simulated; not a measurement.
{"formula": "Zn2Ge2AsP3", "space_group": "C2", "property": "self-trapping of a carrier as a small polaron", "of": {"carrier": "hole"}, "method": {"name": "r²SCAN supercell at one k-point, searched from several distortions in PBEsol, with the carrier's self-interaction avoided by taking its energy from an orbital of the distorted, neutral cell and its forces from a run with a twentieth of it", "program": "VASP 6.6.1, with our DFT code for the permittivities", "known_error": "In 34 cases in oxides and halides, of which only three were free holes, it agreed with measurement on whether a carrier traps itself."}, "notes": ["A starting distortion around a single atom was calculated for P and As, and for no other element. The valence-band top is mixed with Zn's 3d levels, which r²SCAN puts too high. That favours a free hole, so a hole that would trap itself may have been missed.", "Only a few of the crystal's bonds and sites were distorted, so a trap elsewhere isn't ruled out.", "The remaining notes are on the crystal's structure and ground state.", "The gap in r²SCAN is typically 20 to 30% too narrow, by our tests."], "values": {"trapping_energy_eV": 0.0}, "structure": {"cell": {"a": 12.142, "b": 5.493, "c": 5.511, "beta": 116.76}, "sites": [["Zn", "4c", 0.1291, 0, 0.8699], ["Ge", "4c", 0.1263, 0.5134, 0.381], ["As", "2a", 0, 0.2564, 0], ["P", "2b", 0, 0.7553, 0.5], ["P", "4c", 0.2501, 0.2594, 0.7441]], "relaxed_in": "r²SCAN", "starting_structure": "a calculated one from the Open Quantum Materials Database"}, "ground_state": {"method": "r²SCAN", "program": "our DFT code", "energy_above_hull_meV_per_atom": 4, "magnetic_order": "none"}, "notes_on_the_results": {"notes": ["The supercell has 48 atoms, and its images lie 10.2 Å apart. In that cell, at one mean-value k-point, away from Γ, VASP relaxed three starting distortions with PBEsol, in which none bound the hole, and then the likeliest of them with r²SCAN. In r²SCAN, at that k-point, the undistorted cell's highest filled orbital is 42% on P, 27% on As, 19% on Zn and 12% on Ge, counting only what lies within spheres about the atoms.", "No self-trapped hole was found. From the likeliest starting structure it spread too far to count as localised in both functionals, even when the forces that it exerts on the atoms were artificially increased. So the trapping energy is given as 0. A large polaron, wider than the cell, isn't ruled out."]}, "run_times": {"this_property": ["Our DFT code, r²SCAN single point (8 atoms, 60 k-points): 5 s on 4 vCPUs (AMD EPYC 9R45).", "Our DFT code, r²SCAN DFPT Γ-point phonons, permittivity and Born charges with their ground state (8 atoms, 96 k-points, 384-point k-mesh for the density and further k-points of its own for the field's response): 97 s on 16 vCPUs (AMD EPYC)."]}}